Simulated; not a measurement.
{"formula": "Na2NiInF7", "space_group": "Pnma", "property": "lattice thermal conductivity", "of": {"temperature_K": 600}, "method": {"name": "the phonons' Boltzmann equation with three-phonon, four-phonon and isotope scattering but none by spins, and wave-like tunnelling between branches, on forces from r²SCAN+U", "program": "The DFT code, phono3py 4.13 and FourPhonon 1.3, with our own scripts for the force constants", "known_error": "In our tests near 300 K, some in PBEsol, crystals that were too anharmonic for this method or had imaginary modes came out at 0.3 to 4 times the measured value."}, "notes": ["The crystal is taken as perfectly ordered, and any mixing of its elements on one kind of site, as in a solid solution, would usually lower the conductivity, and greatly if their masses differ widely.", "The forces are those of the antiferromagnetic state that was calculated, at 0 K. Heat that the spins carry is left out, and so is their scattering of phonons. That scattering would lower the lattice's part, above all where the spins are disordered. In our test at 300 K, MnF₂, MnO and MnTe, and NiO and Fe₂O₃ with a U, came out at 0.7 to 1.4 times their measured conductivities, but Cr₂O₃ at 3.4 times.", "An element's sites are numbered in the order in which the structure lists them.", "Wavevectors q are in the reciprocal axes of the conventional cell.", "The remaining notes are on the crystal's structure and ground state.", "In our tests on five chlorides and bromides, the gap in r²SCAN with a U was up to 1.5 eV too narrow. We have tested no fluoride, whose gap may be several eV too narrow.", "r²SCAN+U can choose the wrong magnetic order, or give one to a crystal that really has none."], "caution": "Some of these results are doubtful; see the notes after them.", "structure": {"cell": {"a": 10.249, "b": 7.311, "c": 7.458}, "sites": [["Na", "4a", 0, 0, 0], ["Na", "4c", 0.232, 0.25, 0.2542], ["Ni", "4b", 0, 0, 0.5], ["In", "4c", 0.2279, 0.25, 0.7271], ["F", "4c", 0.0742, 0.25, 0.4894], ["F", "4c", 0.1387, 0.25, 0.9781], ["F", "4c", 0.3472, 0.25, 0.5055], ["F", "8d", 0.1325, 0.5528, 0.3119], ["F", "8d", 0.128, 0.509, 0.7022]], "relaxed_in": "r²SCAN+U (U = 2.4 eV on Ni)", "starting_structure": "a calculated one from the Materials Project"}, "values": {"conductivity_W_per_m_K": null}, "ground_state": {"method": "r²SCAN+U", "program": "dft", "energy_above_hull_meV_per_atom": 0, "magnetic_order": "antiferromagnetic"}, "notes_on_the_results": {"notes": ["The conductivity isn't settled, since in displacements as large as thermal motion's at 600 K the cubic forces are 31.4% of the harmonic ones, and we trust force constants of the lattice at rest only up to 30%. The fitted force constants give no imaginary phonon.", "Its phonons' widths are on average 23.0% of their frequencies, counting none as over 100%, where we trust this perturbation theory only up to 8%. Without four-phonon scattering, whose calculated rates are unsure once they are so high, the mean width would be 11.2%. The solution itself came to 0.94 W/(m K), as a mean over directions. That and the figures below may be far off, and count as no values. In our tests, crystals that were too anharmonic mostly came out at 0.4 to 0.9 times their measured conductivities, but CuI at 4 times. The force constants were fitted to the forces in 36 randomly displaced supercells, with Born charges found by perturbation theory with PBEsol+U, on the crystal as relaxed in that, with a U of 6.2 eV on Ni.", "By direction, the solution came to 0.94 W/(m K) along a, 0.98 along b and 0.91 along c.", "The heat capacity is 3.14 MJ/(m³ K). In displacements as large as classical thermal motion's, the cubic forces are 31% of the harmonic ones. The strongest bonds set that figure, which says little of a loosely held atom. Over all the modes, most of which carry little heat, the phonons' widths are on average 23.0% of their frequencies, and would be 11.2% without four-phonon scattering. Four-phonon collisions make 31% of the scattering of those that carry the heat.", "Half of the heat is carried by phonons below 46 cm⁻¹, and nine tenths below 308, in a spectrum that reaches 552. Half is carried by free paths of over 2.8 nm, in modes that hold 0.35% of the heat capacity. Half is carried by phonons that are faster than 2.6 km/s, and half by those that live longer than 1.1 ps. These medians follow whichever modes still carry the heat, so more scattering can raise them.", "By frequency, in steps of 50 cm⁻¹ from zero, the shares of the heat are 55, 18, 4, 4, 5, 3, 3, 2 and 2%, with 4% above 450. By branch, counted from the lowest at each wavevector, the first 6 carry 17, 33, 6, 12, 0 and 0%, and the other 126 together 32%.", "These are the 8 modes with the largest shares of the heat on this mesh of 125 wavevectors, each with its number of equivalent wavevectors, its frequency, speed and lifetime, and their joint share: branch 2 at q = (0, 1/5, 0), ×2, 27 cm⁻¹, 2.9 km/s, 8.9 ps, 8.0%; branch 2 at q = (1/5, 1/5, 0), ×4, 33 cm⁻¹, 2.7 km/s, 4.2 ps, 5.3%; branch 4 at q = (0, 1/5, 0), ×2, 47 cm⁻¹, 4.7 km/s, 1.8 ps, 4.3%; branch 2 at q = (1/5, 1/5, 1/5), ×8, 41 cm⁻¹, 2.6 km/s, 1.9 ps, 4.0%; branch 2 at q = (1/5, 0, 0), ×2, 20 cm⁻¹, 3.0 km/s, 6.0 ps, 3.6%; branch 1 at q = (0, 0, 1/5), ×2, 26 cm⁻¹, 2.8 km/s, 4.2 ps, 3.4%; branch 2 at q = (1/5, 0, 1/5), ×4, 31 cm⁻¹, 2.6 km/s, 2.8 ps, 3.1%; branch 1 at q = (1/5, 0, 1/5), ×4, 30 cm⁻¹, 2.6 km/s, 2.6 ps, 3.0%. The modes nearest Γ also stand for the longer waves that the mesh misses, so their shares, and those of the lowest frequencies, depend on the mesh. The four-phonon rates are sampled at random, so the lifetime and share of a mode that is scattered mostly that way can be far off.", "It would be 15% higher without four-phonon scattering, the same with one isotope of each element, and the same by relaxation times, which treat every collision as resisting the flow. Tunnelling between modes gives 76% of it, or 0.71 W/(m K), which is left out of the shares of the heat above. Our own correction for the longest sound waves, which phono3py's mesh samples poorly, gives 5% of the conductivity. In grains of 100 nm, whose walls scatter every phonon, it is 0.93 W/(m K), or 99% as much. That includes 0.71 W/(m K) of tunnelling, which was calculated again with the walls' scattering added to the modes' widths. Of the heat in those grains, tunnelling aside, half is carried below 47 cm⁻¹ and nine tenths below 318, and the lowest three branches carry 53%. With tunnelling, the conductivity within such a grain is 0.92 W/(m K) along a, 0.95 along b and 0.90 along c. Tunnelling isn't calculated again for the mean values without four-phonon scattering and with one isotope of each element, but is held at 0.71 W/(m K).", "By the fitted force constants, the lowest optical mode at Γ is 26 cm⁻¹, with 64% of its kinetic energy on F (27% on F4 and 24% on F5) and 31% on In; and the lowest mode of the waves that double the cell, at q = (1/2, 0, 0), is 42 cm⁻¹, moving the atoms mostly along c, with 44% of its kinetic energy on F (14% on F4 and 13% on F5), 35% on In and 14% on Na. Under 40 cm⁻¹ the fit can be off by tens of cm⁻¹, and can hide a weak instability. A mode can be low because its atoms are heavy, so these shares needn't show which atom is held most loosely.", "At 600 K its phonons are strongly damped. Heat then also shifts their frequencies, which is left out, and can change the value by a third or more.", "A separate calculation of its harmonic spectrum, by frozen waves, found no imaginary mode at its own wavevectors."]}, "run_times": {"this_property": ["Drawing of randomly displaced supercells: 3 s on 4 vCPUs (AMD EPYC).", "r²SCAN+U single point, 40 runs (spin-polarised): from 20 s (132 atoms, 2 k-points) to 6.1 min (220 atoms, 6 k-points) on 16 vCPUs, summing to 64 min.", "PBEsol+U single point, 2 runs (44 atoms, spin-polarised): 27 s (72 k-points) and 29 s (24 k-points) on 16 vCPUs.", "PBEsol+U relaxation (44 atoms, 24 k-points, spin-polarised, 5 steps): 19 s on 16 vCPUs (AMD EPYC).", "PBEsol+U single point with band energies, 2 runs (44 atoms, 72 k-points, spin-polarised): 57 s (bands at 5 k-points) and 84 s (bands at 56 k-points) on 16 vCPUs (Intel Xeon).", "PBEsol+U DFPT permittivity and Born charges with their ground state (44 atoms, 3×3×3 k-mesh, further k-points of its own for the field's response, spin-polarised): 5.4 min on 16 vCPUs (Intel Xeon).", "phono3py and FourPhonon, phonon Boltzmann transport with three-phonon scattering and randomly sampled four-phonon processes, after a fit of force constants to given forces (44 atoms, 125 three-phonon q-points): 9.5 min on 16 vCPUs (Intel Xeon).", "Together these used 22 vCPU-hours."]}}